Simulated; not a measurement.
{"formula": "Ni3Zn2Al", "space_group": "P-3m1", "property": "orbital make-up of the electronic states", "method": {"name": "r²SCAN, with Löwdin's projections of the states", "program": "our DFT code", "known_error": "In our tests on 61 crystals, our DFT code and VASP agreed within 0.05 eV on a centre and 1 point on a share nine times in ten, but another choice of orbitals often changes a share by 10 to 60% of itself, and typically moves a centre by 0.1 eV, or by 0.3 for an early metal's d and 0.7 for a metal's p."}, "notes": ["Our DFT code projects the states on free atoms' orbitals, made orthogonal by Löwdin's method, and our own script averages over energy, so counts and shares are approximate.", "A shell's centre is the mean energy of the middle 80% of its filled states, over all its element's atoms, and its marks are the means around their 10% and 90% points. Its count includes its share of the bonds, so a formally empty shell has one too.", "In our tests against measurement (in arXiv:1505.05245 and arXiv:2007.11150), r²SCAN put the d states of Zn and Cd 1.6 to 3.2 eV too high.", "Energies are from the Fermi level, and states are counted down to −12 eV, or −17 for Zn 3d and Al 3p. A shell may have gaps between its marks, so its centre is a mean and needn't be a level. Weight in a distant band can pull a mark far out, and the centre too.", "Densities of states are of both spins, and are converged to about 5%, except beside narrow peaks and in dips. Those at the Fermi level are averaged over about 0.1 eV, so beside a steep edge they take in its tail.", "The rest of the states lies in shells that aren't named, such as most elements' outer s, or in no orbital, as between the atoms. Most metals' empty p shells aren't projected on, so their neighbours' counts and shares take in part of that weight."], "caution": "The crystal's structure or ground state is in some doubt; see the notes after the results.", "structure": {"cell": {"a": 4.035, "c": 4.947}, "sites": [["Ni", "1a", 0, 0, 0], ["Ni", "2d", "1/3", "2/3", 0.3385], ["Zn", "2d", "1/3", "2/3", 0.8371], ["Al", "1b", 0, 0, 0.5]], "relaxed_in": "r²SCAN", "starting_structure": "a calculated one from the Alexandria database"}, "values": {"filled_shells": {"Ni 3d": {"electrons_per_atom": 9.0, "centre_eV": -2.03, "lower_mark_eV": -3.7, "upper_mark_eV": -1.0}, "Zn 3d": {"electrons_per_atom": 10.0, "centre_eV": -7.54, "lower_mark_eV": -7.9, "upper_mark_eV": -6.8}, "Al 3p": {"electrons_per_atom": 2.9, "centre_eV": -4.28, "lower_mark_eV": -8.1, "upper_mark_eV": -1.2}}, "states_at_the_fermi_level_per_eV_per_atom": 0.54, "mean_states_per_eV_per_atom_in_ranges_from_the_fermi_level": {"−1.5 to 0 eV": 0.95, "−0.3 to 0 eV": 0.71, "0 to 0.3 eV": 0.46, "0 to 1.5 eV": 0.33}, "shares_at_the_fermi_level_percent": {"Ni 3d": 64, "Al 3p": 13, "Zn 3d": 1, "the rest": 22}, "states_at_the_fermi_level_per_eV_per_atom_of_its_element": {"Ni 3d": 0.69, "Zn 3d": 0.013, "Al 3p": 0.44}}, "ground_state": {"method": "r²SCAN", "program": "our DFT code", "energy_above_hull_meV_per_atom": 11, "magnetic_order": "none"}, "notes_on_the_results": {"notes": ["Within 1.5 eV of the Fermi level the density of states, per eV and atom and averaged over about 0.1 eV, is highest (2.96) at −1.40 eV. It stays above half of that from −2.18 to −1.23 eV, which reaches beyond those 1.5 eV. Within 1.5 eV of the Fermi level it is lowest (0.22) at −0.60 eV.", "The remaining notes are on the crystal's structure and ground state.", "Another structure of this formula, one from Alexandria in space group P4/mmm, lies 8 meV per atom below the crystal."]}, "run_times": {"this_property": ["Our DFT code, r²SCAN single point with density of states (6 atoms, 700 k-points, 4,693-point k-mesh for the density of states): 37 s on 4 vCPUs (AMD EPYC)."]}}